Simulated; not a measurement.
{"kind": "the pinning of a ferroelectric domain wall by a point defect", "material": "Hf₀.₅Zr₀.₅O₂ (ordered, in planes that alternate along c)", "phase": "the polar orthorhombic phase (Pca2₁), with its long axis a, its polar and spacer layers of oxygen stacked along b, and its polar axis c. Its non-polar parent is taken as the cubic fluorite", "condition": "on its own relaxed lattice", "wall": "180° wall on (010), with the tetragonal pattern reversed and the polar layers in register, which is locally Pbca", "domains": "B is A under the operation (a,b,−c) about a cation's site of the cubic fluorite. The tetragonal pattern is the oxygen columns' alternating shift along a.", "route": "As the wall moves, the threefold oxygens pass through the cations' plane, into the next tetrahedron along c. A layer that is half switched shears towards the monoclinic phase, and isn't counted as a form of this wall.", "defect": "Al in place of Hf paired with a vacancy of O, with a charge of +1", "site": "at (0, 0, 0) and (0.25, −0.25, −0.25) of the non-polar parent's cell. The oxygen's site has 3 cation neighbours in A and 3 in B", "method": "Plane-wave PAW DFT at 0 K, with no applied field and no zero-point energy, in our DFT code, whose builds are named with the runs below. The main method is r²SCAN+rVV10, on whose forces the structures were relaxed. The periodic cell has 168 sites and two walls, and is 35 Å long. Its vectors are held at the clean cell's, midway through a step. The defect repeats every 7.3 Å along the wall, one to 53 Å², and every energy is for that area. A uniform background balances its charge, with no correction. Its images make a charged sheet, whose field can attract a wall that is more polarisable than a domain. One wall was put at 4 places, 5.0 Å apart. At each, the defect began on its own site, wherever the switching had carried that, and its diffusion wasn't searched. Deep in a domain the defect lies 12.0 Å or more from either wall. Each time DFT relaxed it, the learned potential PET-MAD then relaxed 11 shaken copies, and DFT tried the lowest other forms that it found, and those from the wall's other places, if any. PET-MAD also relaxed up to 26 starts each time with one nearby oxygen moved by about 1 Å. DFT tried up to three low forms from those, and any like forms from the other places, short of a hop, which lowered none of the structures. Switching carries one part of the defect along, and a wall that leaves it behind wasn't calculated. A wall's stated distance leaves out any slide or lean of under a fifth of a step. At its lowest place, the host's moves and any empty site count from a clean cell whose wall lies only about there, which can shift them by 0.1 Å or more. A climbing elastic band joins each place to the next. It began on the clean wall's path, and on another too where PET-MAD found a lower one from other orders of the moving rows. The values in r²SCAN, PBEsol, LDA and HSE06 are single points on the main method's structures, stretched to each one's own lattice, which tend to agree better than separate relaxations would. Our DFT code's energies are on a shifted 2×2×1 k-mesh, at a cutoff of 540 eV (510 in HSE06). Its search for lower electronic states was on for each of those points, which were closed shells, without spin.", "numerical_checks": "For 55 cases in AlN, GaN and ZnO, a cell of 1.5 or 2 times the area, with longer columns, changed 54 bindings by 0.012 eV on average (7% of their mean size, and 0.15 eV at most, though some under 0.04 eV rose by half or more), and one by 0.22 eV, or 46% (GaN's N vacancy with a charge of +3, which took another form in the wider cell). But the barrier through the defect, less the clean wall's, fell in 46 of the 47 that have one, on average by about 100% of its mean size, and in nine enough to change its sign. For three defects in PbTiO₃, at 2.25 times the area, those two changes were 27% and 87%. For six at HfO₂'s Pbca wall, at twice the area, they were 7% and 104%, and for a charged vacancy the second changed sign. At another of HfO₂'s (010) walls three bindings fell by 8 to 38%, most for a charged vacancy that had held the wall partway through a step. So barriers, and such bindings, hold only for the cell that is named. Other walls of fluorites, and the niobates, hadn't been compared so. In 16 cases VASP's bindings on the same structures differed by 4% on average. Three times as many shaken copies changed none of 15 defects in AlN, HfO₂ and PbTiO₃ by over 1 meV, but shakes can miss a lower form altogether. Only fluorites can have had such starts, and the method says if they did. ", "series": ["The 180° wall on (010), with the tetragonal pattern reversed and the polar layers in register, which is locally Pbca, moving so that the threefold oxygens pass through the cations' plane, into the next tetrahedron along c, in Hf₀.₅Zr₀.₅O₂ (ordered, in planes that alternate along c), on its own relaxed lattice, with a defect at (0, 0, 0) and (0.25, −0.25, −0.25) of the non-polar parent's cell, in a supercell of 168 sites, changing the defect", "The 180° wall on (010), with the tetragonal pattern reversed and the polar layers in register, which is locally Pbca, moving so that the threefold oxygens pass through the cations' plane, into the next tetrahedron along c, with Al in place of a cation paired with a vacancy of O, with a charge of +1, at (0, 0, 0) and (0.25, −0.25, −0.25) of the non-polar parent's cell, in a supercell of 168 sites, changing the crystal"], "lab_check": "No measured wall energy, barrier or binding energy was found for HfO₂ or ZrO₂, so these values are unchecked. Of the first twelve 180° walls calculated in Hf₀.₅Zr₀.₅O₂, the main method's lowest is the one that is locally Pbca, which is the one that has been imaged (PMC8814215). That is a weak test, since earlier calculations agree. A preprint's line scans find more La at two of HfO₂'s walls than in the domains (arXiv:2603.15041), and our mark, set beforehand, was that La paired with a vacancy binds by over 0.05 eV at more than half of the walls. It does so at four of the six that were calculated, one of them by only 0.07 eV, and the other two give no binding, since the vacancy hops. That too is weak, as it tests only a sign, and our rule for telling a hop was settled after those runs.", "doubts": ["Some of these results are doubtful; see the notes after them."], "frame": "The wall lies in the xy plane, with the domain A above it and B below, and a step moves it upwards, so that B grows. From the non-polar parent, A's cations are shifted against its anions towards +x, and B's towards −x, and at a 90° wall both towards +z as well. A row is a line of atoms along x.", "meanings": "The binding energy is how far the lowest of the wall's places lies below the defect deep in the domain that it prefers. It's about zero or negative for a defect that repels the wall. It's counted from the named site, and another may be far lower even in a domain. The highest climb is the largest rise from any place to a later one as the wall passes, where steps beyond those calculated are taken to have the clean barrier.", "binding_energy_eV": {"r²SCAN+rVV10": -0.004, "r²SCAN": -0.004, "PBEsol": -0.004, "LDA": -0.005, "HSE06": -0.004}, "energy_deep_in_B_less_that_deep_in_A_eV": {"r²SCAN+rVV10": 0.722, "r²SCAN": 0.69, "PBEsol": 0.698, "LDA": 0.762, "HSE06": 0.718}, "clean_wall's_barrier_eV": {"r²SCAN+rVV10": 0.743, "r²SCAN": 0.774, "PBEsol": 0.729, "LDA": 0.766, "HSE06": 0.849}, "highest_climb_to_pass_the_defect_upwards_and_downwards_eV": {"r²SCAN+rVV10": [1.668, 0.954], "r²SCAN": [1.662, 0.982], "PBEsol": [1.599, 0.909], "LDA": [1.691, 0.936], "HSE06": [1.76, 1.051]}, "agreement": "Every method puts the defect's binding energy to the wall within 0.02 of zero. The methods agree on the sign of the highest climb to pass the defect, in the harder direction, less the clean wall's barrier, and span 6% of the largest value.", "as_the_wall_passes": {"states": ["defect deep in A", "wall 8.2 Å below the pair's middle", "top of band 1", "wall 3.2 Å below the pair's middle", "top of band 2", "wall 1.9 Å above the pair's middle", "top of band 3", "wall 6.9 Å above the pair's middle", "defect deep in B"], "energies_eV": {"r²SCAN+rVV10": [0.0, 0.004, 0.849, 0.058, 1.225, 0.887, 1.668, 0.714, 0.722], "r²SCAN": [0.0, 0.004, 0.881, 0.054, 1.214, 0.839, 1.662, 0.681, 0.69], "PBEsol": [0.0, 0.004, 0.812, 0.042, 1.132, 0.847, 1.599, 0.691, 0.698], "LDA": [0.0, 0.005, 0.847, 0.048, 1.187, 0.915, 1.691, 0.755, 0.762], "HSE06": [0.0, 0.004, 0.952, 0.053, 1.265, 0.868, 1.76, 0.709, 0.718]}}, "in_r²SCAN+rVV10": {"clean_wall_energy_mJ_per_m2": -31, "single_domain": {"lattice_Å": {"a": 5.251, "b": 5.039, "c": 5.063}, "change_of_polarisation_as_the_wall_passes_by_Berry_phases_µC_per_cm2": 134.4}, "deep_in_A": {"Al in place of Hf": {"distances_to_the_nearest_counter_ions_Å": [1.91, 1.92, 1.96, 2.04, 2.04, 2.09, 3.33, 3.38], "Bader_charge": 2.59}, "a vacancy of O": {"distances_of_the_nearest_counter_ions_from_the_empty_site_Å": [2.26, 2.36, 2.38, 3.18]}, "from_the_first_part_to_the_second_Å": [-2.03, 0.53, -1.12], "furthest_move_of_a_host_atom": "O, by 0.36 Å"}, "deep_in_B": {"Al in place of Hf": {"distances_to_the_nearest_counter_ions_Å": [1.84, 1.89, 1.92, 1.95, 2.07, 2.69, 2.72, 3.21], "Bader_charge": 2.59}, "a vacancy of O": {"distances_of_the_nearest_counter_ions_from_the_empty_site_Å": [2.27, 2.34, 2.38, 3.16]}, "from_the_first_part_to_the_second_Å": [-3.53, 0.44, -0.74], "furthest_move_of_a_host_atom": "O, by 0.35 Å"}, "at_the_lowest_of_the_wall's_places": {"Al in place of Hf": {"distances_to_the_nearest_counter_ions_Å": [1.91, 1.92, 1.96, 2.04, 2.04, 2.1, 3.33, 3.39], "Bader_charge": 2.59}, "a vacancy of O": {"distances_of_the_nearest_counter_ions_from_the_empty_site_Å": [2.26, 2.35, 2.39, 3.19]}, "from_the_first_part_to_the_second_Å": [-2.05, 0.54, -1.12], "furthest_move_of_a_host_atom": "O, by 0.35 Å"}}, "from_the_last_filled_level_to_the_first_empty_one_on_the_k-mesh_deep_in_A_deep_in_B_and_at_the_lowest_place_eV": {"about": "The charged sheet bends the bands across this cell, which can narrow these by 1 eV or more, and in a squat cell its images can widen them. So they're neither the crystal's gap nor a lone defect's level.", "r²SCAN+rVV10": [3.93, 3.44, 3.91], "HSE06": [5.01, 4.49, 5.0], "with_the_walls_and_no_defect": {"r²SCAN+rVV10": 4.6, "HSE06": 5.72}}, "structure_in_r²SCAN+rVV10": {"about": "The atoms within 3.9 Å of the first-named part of the defect at the lowest of the wall's places, in Å from it.", "atoms": ["Al 0.000 0.000 0.000", "O 1.052 1.055 1.196", "O 0.513 -0.915 -1.602", "O -1.353 -1.214 0.740", "O 1.076 -1.475 0.902", "O 0.489 1.612 -1.154", "O -1.421 1.269 0.875", "Zr 2.356 -0.232 2.244", "Zr 2.302 2.325 -0.156", "O -2.019 -1.939 -1.808", "Hf -0.197 -2.536 2.223", "O 0.545 -0.835 3.235", "O 3.156 0.612 -1.182", "Zr -2.667 -0.264 2.137", "Hf -0.191 2.659 2.175", "Zr 2.275 -2.747 -0.062", "Zr 2.259 -0.310 -2.774", "Zr -2.788 2.504 -0.062", "Hf -0.236 2.576 -2.780", "Hf -0.243 -2.597 -2.767"]}, "notes_on_the_results": {"doubts": ["Band 2 has a well on its way. Between its images the highest climbs, upwards and downwards, are 1.17 and 0.54 eV in r²SCAN+rVV10, while the other values count only its top and its ends."]}, "run_times": ["r²SCAN+rVV10 relaxation of the unit cell in our DFT code, with starts or steps proposed by the learned potential PET-MAD, and its Berry phases (12 atoms): 55 s on 8 vCPUs (AMD EPYC).", "r²SCAN+rVV10 relaxations and elastic bands of a clean wall in our DFT code, with starts or steps proposed by the learned potential PET-MAD (84 atoms): 2,424 s on 8 vCPUs (AMD EPYC).", "r²SCAN+rVV10 single points in our DFT code, with a search for lower electronic states (84 atoms): 437 s on 8 vCPUs (AMD EPYC).", "r²SCAN+rVV10 relaxations and elastic bands of the clean wall in the defect's cell, in our DFT code, with starts or steps proposed by the learned potential PET-MAD (168 atoms): 2,375 s on 16 vCPUs (AMD EPYC).", "r²SCAN+rVV10 relaxations of the defect with the wall at one place, in our DFT code, with starts or steps proposed by the learned potential PET-MAD, 6 runs (167 atoms): 270 to 441 s each on 16 vCPUs (AMD EPYC).", "r²SCAN+rVV10 relaxations in our DFT code, where the defect's forms at the wall's places differed, from each other's (167 atoms): 975 s on 16 vCPUs (AMD EPYC).", "a search by the learned potential PET-MAD for forms of the defect with one anion moved far, and r²SCAN+rVV10 relaxations in our DFT code of any low ones, 6 runs (167 atoms): 246 to 667 s each on 16 vCPUs (AMD EPYC, Intel Xeon).", "r²SCAN+rVV10 elastic bands of one step of the wall, in our DFT code, with starts or steps proposed by the learned potential PET-MAD, 3 runs (167 atoms): 2,006 to 3,034 s each on 16 vCPUs (AMD EPYC).", "r²SCAN+rVV10 single points in our DFT code, with a search for lower electronic states, 2 runs (167 to 168 atoms): 890 to 1,473 s each on 16 vCPUs (AMD EPYC).", "r²SCAN relaxation of the unit cell in our DFT code, with starts or steps proposed by the learned potential PET-MAD, and its Berry phases (12 atoms): 61 s on 8 vCPUs (AMD EPYC).", "r²SCAN single points in our DFT code, with a search for lower electronic states, 2 runs (167 to 168 atoms): 510 to 1,413 s each on 16 vCPUs (AMD EPYC).", "PBEsol relaxation of the unit cell in our DFT code, with starts or steps proposed by the learned potential PET-MAD, and its Berry phases (12 atoms): 62 s on 8 vCPUs (AMD EPYC).", "PBEsol single points in our DFT code, with a search for lower electronic states, 2 runs (167 to 168 atoms): 117 to 363 s each on 16 vCPUs (AMD EPYC).", "LDA relaxation of the unit cell in our DFT code, with starts or steps proposed by the learned potential PET-MAD, and its Berry phases (12 atoms): 55 s on 8 vCPUs (AMD EPYC).", "LDA single points in our DFT code, with a search for lower electronic states, 2 runs (167 to 168 atoms): 130 to 433 s each on 16 vCPUs (AMD EPYC).", "HSE06 relaxation of the unit cell in our DFT code, with starts or steps proposed by the learned potential PET-MAD (12 atoms): 60 s on 8 vCPUs (AMD EPYC).", "HSE06 single points in our DFT code, with a search for lower electronic states, 2 runs (167 to 168 atoms): 93 to 160 s each on one H200."]}